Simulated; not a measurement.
{"formula": "BaTi2F10", "space_group": "C2/c", "property": "lattice thermal conductivity", "of": {"temperature_K": 600}, "method": {"name": "the phonons' Boltzmann equation with three-phonon, four-phonon and isotope scattering, and wave-like tunnelling between branches, on forces from r²SCAN", "program": "The DFT code, phono3py 4.13 and FourPhonon 1.3, with our own scripts for the force constants", "known_error": "In our tests near 300 K, some in PBEsol, crystals that were too anharmonic for this method or had imaginary modes came out at 0.3 to 4 times the measured value."}, "notes": ["The crystal is taken as perfectly ordered, and any mixing of its elements on one kind of site, as in a solid solution, would usually lower the conductivity, and greatly if their masses differ widely.", "An element's sites are numbered in the order in which the structure lists them.", "Wavevectors q are in the reciprocal axes of the conventional cell.", "The remaining notes are on the crystal's structure and ground state.", "The gap of a halide in r²SCAN is typically 25 to 35% too narrow, by our tests."], "caution": "Some of these results are doubtful; see the notes after them.", "values": {"conductivity_W_per_m_K": null}, "structure": {"cell": {"a": 6.016, "b": 14.763, "c": 8.387, "beta": 107.08}, "sites": [["Ba", "4e", 0, 0.0763, 0.25], ["Ti", "8f", 0.1936, 0.343, 0.1061], ["F", "4e", 0, 0.294, 0.25], ["F", "4e", 0, 0.8026, 0.25], ["F", "8f", 0.0814, 0.3607, 0.552], ["F", "8f", 0.1621, 0.208, 0.0757], ["F", "8f", 0.1835, 0.059, 0.9854], ["F", "8f", 0.2258, 0.4294, 0.2674]], "relaxed_in": "r²SCAN", "starting_structure": "a guess, made by putting other elements into another crystal's structure, and relaxing or resizing it with learned potentials"}, "ground_state": {"method": "r²SCAN", "program": "dft", "energy_above_hull_meV_per_atom": 32, "magnetic_order": "none"}, "notes_on_the_results": {"notes": ["The conductivity isn't settled, since at 600 K the calculated widths of its phonons are on average 15.2% of their frequencies, counting none as over 100%, and we trust this perturbation theory only up to 8%. Without four-phonon scattering, whose calculated rates are unsure once they are so high, the mean width would be 9.8%. The fitted force constants give no imaginary phonon.", "The solution itself came to 0.99 W/(m K), as a mean over directions. That and the figures below may be far off, and count as no values. In our tests, crystals that were too anharmonic mostly came out at 0.4 to 0.9 times their measured conductivities, but CuI at 4 times. The force constants were fitted to the forces in 70 randomly displaced supercells, with Born charges found by perturbation theory with r²SCAN.", "By direction, the solution came to 1.09 W/(m K) along a, 0.80 along b and 1.14 along c, and its principal values are 0.80, 0.95 and 1.20. The lowest lies along b.", "The heat capacity is 2.86 MJ/(m³ K). In displacements as large as classical thermal motion's, the cubic forces are 23% of the harmonic ones. The strongest bonds set that figure, which says little of a loosely held atom. Over all the modes, most of which carry little heat, the phonons' widths are on average 15.2% of their frequencies, and would be 9.8% without four-phonon scattering. Four-phonon collisions make 30% of the scattering of those that carry the heat.", "Half of the heat is carried by phonons below 47 cm⁻¹, and nine tenths below 533, in a spectrum that reaches 737. Half is carried by free paths of over 1.8 nm, in modes that hold 0.97% of the heat capacity. Half is carried by phonons that are faster than 2.1 km/s, and half by those that live longer than 0.75 ps. These medians follow whichever modes still carry the heat, so more scattering can raise them.", "By frequency, in steps of 100 cm⁻¹ from zero, the shares of the heat are 67, 7, 5, 5, 4, 4 and 5%, with 2% above 700. By branch, counted from the lowest at each wavevector, the first 6 carry 19, 24, 12, 4, 3 and 1%, and the other 72 together 37%.", "These are the 8 modes with the largest shares of the heat on this mesh of 210 wavevectors, each with its number of equivalent wavevectors, its frequency, speed and lifetime, and their joint share: branch 2 at q = (1/7, 0, 0), ×2, 23 cm⁻¹, 4.7 km/s, 3.4 ps, 5.1%; branch 3 at q = (0, 0, 1/5), ×2, 34 cm⁻¹, 4.9 km/s, 2.5 ps, 3.9%; branch 3 at q = (0, 1/3, 0), ×2, 35 cm⁻¹, 4.4 km/s, 3.0 ps, 3.6%; branch 2 at q = (0, 0, 1/5), ×2, 28 cm⁻¹, 3.9 km/s, 3.0 ps, 3.0%; branch 2 at q = (0, 1/3, 0), ×2, 20 cm⁻¹, 2.5 km/s, 7.2 ps, 2.8%; branch 2 at q = (0, 1/3, 1/5), ×4, 33 cm⁻¹, 2.9 km/s, 1.9 ps, 1.8%; branch 1 at q = (1/7, 0, 0), ×2, 19 cm⁻¹, 2.4 km/s, 4.4 ps, 1.6%; branch 1 at q = (0, 1/3, 1/5), ×4, 23 cm⁻¹, 1.9 km/s, 3.4 ps, 1.4%. The modes nearest Γ also stand for the longer waves that the mesh misses, so their shares, and those of the lowest frequencies, depend on the mesh. The four-phonon rates are sampled at random, so the lifetime and share of a mode that is scattered mostly that way can be far off.", "It would be 17% higher without four-phonon scattering, the same with one isotope of each element, and the same by relaxation times, which treat every collision as resisting the flow. Tunnelling between modes gives 68% of it, or 0.67 W/(m K), which is left out of the shares of the heat above. Our own correction for the longest sound waves, which phono3py's mesh samples poorly, gives 5% of the conductivity. In grains of 100 nm, whose walls scatter every phonon, it is 0.97 W/(m K), or 98% as much. That includes 0.67 W/(m K) of tunnelling, which was calculated again with the walls' scattering added to the modes' widths. Of the heat in those grains, tunnelling aside, half is carried below 51 cm⁻¹ and nine tenths below 546, and the lowest three branches carry 53%. With tunnelling, the conductivity within such a grain is 1.07 W/(m K) along a, 0.79 along b and 1.12 along c. Tunnelling isn't calculated again for the mean values without four-phonon scattering and with one isotope of each element, but is held at 0.67 W/(m K).", "By the fitted force constants, the lowest optical mode at Γ is 49 cm⁻¹, with 89% of its kinetic energy on F (40% on F6 and 21% on F2) and 10% on Ti; and the lowest mode of the waves that double the cell, at q = (1/2, 1/2, 1/2), is 34 cm⁻¹, with 61% of its kinetic energy on F (19% on F6 and 15% on F3), 22% on Ba and 17% on Ti. Under 40 cm⁻¹ the fit can be off by tens of cm⁻¹, and can hide a weak instability. A mode can be low because its atoms are heavy, so these shares needn't show which atom is held most loosely.", "At 600 K its phonons are strongly damped. Heat then also shifts their frequencies, which is left out, and can change the value by a third or more.", "A separate calculation of its harmonic spectrum, by frozen waves, found no imaginary mode at its own wavevectors."]}, "run_times": {"this_property": ["Drawing of randomly displaced supercells: 3 s on 4 vCPUs (AMD EPYC).", "r²SCAN single point, 68 runs: from 7 s (130 atoms, 1 k-point) to 26 s (130 atoms, 6 k-points) on 16 vCPUs (AMD EPYC), summing to 16 min.", "r²SCAN single point, 6 runs (78 atoms, 2 k-points): 13 to 16 s each on 4 vCPUs (AMD EPYC), summing to 88 s.", "r²SCAN DFPT permittivity and Born charges with their ground state (26 atoms, 40 k-points, further k-points of its own for the field's response): 17 s on 16 vCPUs (AMD EPYC).", "phono3py and FourPhonon, phonon Boltzmann transport with three-phonon scattering and randomly sampled four-phonon processes, after a fit of force constants to given forces (26 atoms, 210 three-phonon q-points): 12 min on 16 vCPUs (AMD EPYC).", "Together these used 7.5 vCPU-hours."]}}